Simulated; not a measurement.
{"film": "amorphous In–Ga–Zn oxide (In:Ga:Zn = 2:3:1)", "defect": "an oxygen vacancy", "method": "Plane-wave PAW DFT in VASP 6.6.1, with the potentials In_d, Ga_d_GW, Zn, O and H, at 450 eV, in a periodic amorphous cell of about 72 metal atoms, made self-consistent at the one k-point (¼, ¼, ¼). Each run begins with a rough one in PBEsol, which in a charged cell gives a BRMIX warning, as it starts from neutral atoms. Every run is a single point at a structure that r²SCAN relaxed in our DFT code, in a cell that a learned potential had quenched. A defect's structure is a minimum from a search about one site. It needn't be the lowest there, nor its charge the stable one. The cell has one defect for about 100 O, and a uniform background cancels any charge. Its O are matched to the perfect film's by the least movement, which also names any vacant site, and a distance from the defect is from the nearest of that site and its H. The O K edge is the absorption of X-rays by one O's 1s electron, in the dipole approximation, as the mean of three polarisations. The cell is made self-consistent, without spin, with a whole 1s electron or half of one taken from that O and from the cell, in the meta-GGA r²SCAN or LAK. With that density held, the empty levels are found at four special k-points. A line's energy is its level, plus the cost in total energy of the whole hole in the same functional, plus one constant for each method, which puts crystalline ZnO's highest peak at 537.6 eV, the median of seven published spectra, which span 1.1 eV. Lines are Gaussians, 1 eV wide at half height, and there are no vibrations or excitations of a second electron. Everything is for 528 to 548 eV. The edge is where the cross-section first reaches 0.25 Mb, the mean energy is weighted by it, and a peak is a maximum that stands out by 3% of the highest. An initial-state shift is the depth of r²SCAN's 1s level with no hole, less the mean in the perfect cell. For that, the levels of the half of the atoms that lie furthest from the defect are aligned with the perfect cell's. The O is the hydroxyl's, or at a vacancy the one within 4 Å whose level the vacancy changes most, up or down. It's compared with the O at the same site of the perfect film. A film's spectrum would be the mean over all its O. In, Ga and Zn count as bonded to O within 2.65, 2.35 and 2.5 Å, and to H within 2.45, 2.2 and 2.25, and H to O within 1.3.", "film's_making": "The film is modelled by 8 cubic, periodic and stoichiometric cells of 174 atoms, with no surface and no hydrogen of their own. A learned potential cooled each from a melt, at 10 K/ps from 1,900 to 700 K, at no pressure. r²SCAN relaxed the cells to zero pressure, though a cube keeps a shear stress of about 1 GPa, and aged them: it put a vacancy (neutral, and +2) or a proton at each O, or a hydride beside each metal atom, relaxed, undid that and relaxed again, and kept any form that was over 0.04 eV lower with no O–O or metal–metal bond. A wider search can still find lower ones. A sputtered or ALD film isn't made so, and its structure may differ.", "known_errors": "At three sites in r²SCAN with a whole hole, a 3×3×3 mesh in place of the four k-points changed the cross-section by 1% on average, and moved the edge and peaks by at most 0.1 eV, though a faint peak can come or go. No larger cell was tried, and no second code has repeated a spectrum.", "lab_check": "Six measured peaks of crystalline β-Ga₂O₃, In₂O₃ and Mg(OH)₂ were compared with our nearest ones. On the scale that we had fixed beforehand, from the highest peaks of ZnO and MgO, r²SCAN's with a whole hole were 1.0 eV off on average, or 30% of the peaks' spacing, which misses our bar of 15%. That matched different peaks of MgO, so after seeing the spectra we set the scale here on ZnO alone. On it the miss is 0.5 eV (15%) with a whole hole in either functional, which is no fresh test. Half a hole does as well on the oxides, but gives no separate first peak in the hydroxide. The heights weren't checked, and we found no measured spectrum of a film like these or of a defect.", "series": "O K edges: oxygen vacancies in amorphous In–Ga–Zn oxide (In:Ga:Zn = 2:3:1)", "cell": {"name": "cell 3, site 127", "atoms_with_no_defect": "In24 Ga36 Zn12 O102", "side_Å": 12.95, "film's_density_g/cm³": 5.81}, "charge": "0", "metals_about_the_vacant_site_in_the_perfect_film": "InGa2Zn", "atoms_within_4_Å_of_the_defect_or_described_below,_by_their_numbers_in_this_cell,_xyz_in_Å": "the vacant site: 0.00 0.00 0.00; In 4: 0.98 -0.84 -0.88; Ga 44: -1.51 -0.02 -0.77; Ga 37: 0.04 2.00 1.13; O 92: -1.35 2.26 -0.07; O 126: -0.28 0.86 2.49; O 158: -2.67 0.22 0.71; Zn 67: -0.76 -1.00 2.51; O 86: 0.25 -2.87 -0.49; O 153: 2.47 0.58 -1.57; O 75: 1.66 2.62 0.41; O 87: 0.29 -1.07 -2.96; O 143: -2.49 -1.57 -1.17; O 171: -1.92 1.02 -2.36; O 103: 2.60 -1.92 0.11; O 74: 0.81 -2.13 2.35; O 166: 0.49 2.32 -2.46; Ga 29: 2.00 2.36 -1.47; Ga 50: -1.15 2.84 -1.86; Ga 24: 1.38 -3.24 0.91; Ga 46: -3.35 1.98 0.53; O 119: -2.21 -2.21 2.42; In 6: -1.48 -3.45 -1.36; In 12: -3.47 -1.83 0.74", "O": "atom 126", "is": "the most changed O within 4 Å", "neighbours_(and_how_many_O_each_metal_has)": "Ga at 1.81 Å (4 O), Ga at 1.87 Å (4 O), Zn at 1.92 Å (4 O)", "from_the_defect_Å": 2.65, "in_the_perfect_film": "Ga at 1.82 Å (4 O), Ga at 1.85 Å (5 O), Zn at 1.94 Å (4 O)", "moved_from_there_Å": 0.1, "initial-state_shift_in_r²SCAN_eV": 0.51, "of_which_the_change_from_the_perfect_film_eV": 0.41, "absorption_in_the_perfect_film": {"cross-section_in_Mb_at_every_0.5_eV_from_528_eV": {"r²SCAN, whole hole": "0.00 0.00 0.00 0.00 0.00 0.00 0.00 0.02 0.06 0.15 0.28 0.48 0.80 1.06 1.20 1.20 1.05 0.98 0.97 0.95 0.94 0.85 0.66 0.57 0.55 0.47 0.41 0.39 0.33 0.29 0.27 0.27 0.31 0.35 0.35 0.33 0.37 0.42 0.41 0.37 0.36", "r²SCAN, half a hole": "0.00 0.00 0.00 0.00 0.00 0.00 0.02 0.04 0.08 0.14 0.21 0.35 0.53 0.75 1.01 1.19 1.18 1.09 1.10 1.23 1.30 1.15 0.93 0.84 0.72 0.60 0.59 0.55 0.45 0.38 0.33 0.36 0.42 0.41 0.37 0.40 0.44 0.45 0.44 0.41 0.41", "LAK, whole hole": "0.00 0.00 0.00 0.00 0.00 0.00 0.01 0.02 0.07 0.16 0.30 0.51 0.82 1.06 1.19 1.18 1.06 0.99 0.96 0.91 0.85 0.77 0.61 0.54 0.52 0.44 0.38 0.37 0.32 0.28 0.27 0.27 0.31 0.34 0.33 0.32 0.37 0.41 0.38 0.35 0.34"}, "peaks_in_eV_(and_Mb)": {"r²SCAN, whole hole": "535.2 (1.23), 546.6 (0.43)", "r²SCAN, half a hole": "535.7 (1.20), 537.9 (1.30), 544.2 (0.42), 546.4 (0.45)", "LAK, whole hole": "535.2 (1.21), 546.5 (0.41)"}, "edge_eV": {"r²SCAN, whole hole": 532.89, "r²SCAN, half a hole": 533.17, "LAK, whole hole": 532.83}, "mean_energy_eV": {"r²SCAN, whole hole": 538.74, "r²SCAN, half a hole": 539.16, "LAK, whole hole": 538.66}}, "absorption_with_the_defect": {"cross-section_in_Mb_at_every_0.5_eV_from_528_eV": {"r²SCAN, whole hole": "0.00 0.00 0.00 0.00 0.00 0.00 0.00 0.02 0.09 0.27 0.51 0.70 0.85 0.99 0.98 0.93 0.95 1.02 0.95 0.80 0.72 0.69 0.72 0.69 0.58 0.48 0.43 0.39 0.38 0.34 0.31 0.31 0.34 0.40 0.43 0.42 0.41 0.42 0.39 0.36 0.36", "r²SCAN, half a hole": "0.00 0.00 0.00 0.00 0.00 0.00 0.01 0.03 0.10 0.26 0.46 0.57 0.66 0.80 0.94 1.02 1.04 1.13 1.14 1.03 0.92 0.92 0.93 0.85 0.75 0.65 0.56 0.54 0.50 0.43 0.38 0.40 0.45 0.49 0.49 0.48 0.48 0.46 0.42 0.41 0.40", "LAK, whole hole": "0.00 0.00 0.00 0.00 0.00 0.00 0.00 0.02 0.11 0.31 0.53 0.70 0.84 0.97 0.98 0.90 0.93 1.01 0.94 0.79 0.67 0.63 0.67 0.65 0.53 0.45 0.40 0.38 0.37 0.33 0.30 0.31 0.34 0.39 0.41 0.40 0.41 0.41 0.37 0.34 0.35"}, "peaks_in_eV_(and_Mb)": {"r²SCAN, whole hole": "534.7 (1.00), 536.6 (1.02), 545.1 (0.43)", "r²SCAN, half a hole": "536.7 (1.15), 538.8 (0.94), 544.7 (0.49)", "LAK, whole hole": "534.7 (1.00), 536.5 (1.01), 539.1 (0.68), 546.3 (0.42)"}, "edge_eV": {"r²SCAN, whole hole": 532.45, "r²SCAN, half a hole": 532.47, "LAK, whole hole": 532.38}, "mean_energy_eV": {"r²SCAN, whole hole": 538.82, "r²SCAN, half a hole": 539.17, "LAK, whole hole": 538.76}}, "change_from_the_perfect_film_eV": {"edge": {"r²SCAN, whole hole": -0.44, "r²SCAN, half a hole": -0.7, "LAK, whole hole": -0.46}, "mean energy": {"r²SCAN, whole hole": 0.09, "r²SCAN, half a hole": 0.01, "LAK, whole hole": 0.1}}, "run_times": ["r²SCAN ground state, with core levels and field gradients, in VASP, 2 runs (173 to 174 atoms): 784 to 871 s each on 16 vCPUs (AMD EPYC).", "r²SCAN single point with a core hole, and its absorption at that density, in VASP, 2 runs (173 to 174 atoms): 2,661 to 2,797 s each on 16 vCPUs (AMD EPYC).", "r²SCAN single point with half a core hole, and its absorption at that density, in VASP, 2 runs (173 to 174 atoms): 1,875 to 2,880 s each on 16 vCPUs (AMD EPYC, Intel Xeon).", "LAK single point with a core hole, and its absorption at that density, in VASP, 2 runs (173 to 174 atoms): 1,758 to 3,214 s each on 16 vCPUs (AMD EPYC, Intel Xeon).", "LAK ground state, with core levels and field gradients, in VASP, 2 runs (173 to 174 atoms): 747 to 975 s each on 16 vCPUs (AMD EPYC, Intel Xeon)."]}